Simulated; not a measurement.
{"formula": "BaSrNbWO6", "space_group": "F-43m", "property": "band gap", "method": {"name": "HSE06, without phonons or spin–orbit coupling", "program": "dft", "known_error": "In our one test on a magnet of a 4d or 5d metal HSE06's gap was about 2 eV wider than the measured one, and in 44 magnetic insulators of 3d metals it missed by 0.7 eV on average."}, "notes": ["Those differ slightly, which adds to the error of any difference between the runs, and can by itself fail a check.", "Whether the gap is direct is judged in the zone of the magnetic cell, which is twice as large as the crystal's primitive cell and folds its bands.", "Spin–orbit coupling, which is left out, may change this gap.", "An atomic sphere holds only a third to three quarters of a 4d or 5d ion's spin.", "The remaining notes are on the crystal's structure and ground state.", "The gap in r²SCAN+U may be too narrow, but a U on Mo or W can also open a gap in a crystal that is really a metal.", "The magnetic orders were compared without spin–orbit coupling, which is strong on W, and can change which is lowest.", "r²SCAN+U can choose the wrong magnetic order, or give one to a crystal that really has none."], "caution": "Some of these results are doubtful; see the notes after them.", "structure": {"cell": {"a": 8.157}, "sites": [["Ba", "4a", 0, 0, 0], ["Sr", "4b", 0.5, 0.5, 0.5], ["Nb", "4c", 0.25, 0.25, 0.25], ["W", "4d", 0.75, 0.75, 0.75], ["O", "24g", 0.0058, 0.25, 0.25]], "relaxed_in": "r²SCAN+U (U = 3 eV on W)", "starting_structure": "a calculated one from the Materials Project"}, "values": {"band_gap_eV": 0.24, "gap_type": "indirect", "least_direct_gap_eV": 0.88, "band_gap_with_spin_orbit_eV": null, "sizes_of_the_largest_moments_within_atomic_spheres_μB": {"W": 1.18}}, "ground_state": {"method": "r²SCAN+U", "program": "dft", "energy_above_hull_meV_per_atom": 55, "band_gap_eV": 0.67, "band_gap_with_spin_orbit_eV": 0.68, "magnetic_order": "antiferromagnetic"}, "notes_on_the_results": {"notes": ["HSE06 can hold up moments and open a false gap in a compound of a 4d or 5d metal that is really a metal, as many ruthenates and molybdates are.", "HSE06 with spin–orbit coupling isn't set up here for magnets. The change that the coupling makes in r²SCAN+U would leave a gap of 0.25 eV, but what it does to this partly filled shell there needn't hold in HSE06.", "The remaining notes are on the crystal's structure and ground state.", "The lowest calculated mixture of competing phases rests on the fitted energy of W, with which that metal's compounds are usually off by 0.1 eV for each of its atoms, and seldom by over 0.3. Alloys and other metal-rich compounds of W are left out in r²SCAN+U, and one of them might lower the mixture."]}, "run_times": {"this_property": ["HSE06 single point (20 atoms, 32 k-points, spin-polarised): 40 s on 16 vCPUs (AMD EPYC).", "PBEsol+U single point (20 atoms, 8 k-points, spin-polarised): 9 s on 4 vCPUs (AMD EPYC).", "HSE06 single point (20 atoms, 32 k-points, spin-polarised): 1.8 min on 16 vCPUs (AMD EPYC).", "HSE06 single point with band energies (20 atoms, 32 k-points, bands at 3 k-points, spin-polarised): 77 s on 16 vCPUs (AMD EPYC).", "Together these used 61 vCPU-minutes."]}}